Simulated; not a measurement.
{"formula": "SrCaAl2Si2N6", "space_group": "P1", "property": "effective masses", "method": {"name": "r²SCAN without spin–orbit coupling or phonons, as the bare bands' conductivity masses, averaged over each edge's carriers at 300 K", "program": "The DFT code and BoltzTraP2 26.3.1", "known_error": "In our tests against HSE06 with spin–orbit coupling, r²SCAN's mean masses were 8% off for the electrons of 12 semiconductors and 13% off for the holes of nine, which were mostly too light."}, "notes": ["A carrier's mass is the harmonic mean over directions.", "The distance to the next band is the least at one k-point, among the states within 0.1 eV of the edge.", "The remaining notes are on the crystal's structure and ground state.", "The gap in r²SCAN is typically 20 to 30% too narrow, by our tests."], "structure": {"cell": {"a": 5.109, "b": 5.681, "c": 5.717, "alpha": 119.87, "beta": 90.1, "gamma": 90.16}, "sites": [["Sr", "1a", 0, 0, 0], ["Ca", "1a", 0.4976, 0.6258, 0.6131], ["Al", "1a", 0.0228, 0.3047, 0.6474], ["Al", "1a", 0.525, 0.3474, 0.9887], ["Si", "1a", 0.0177, 0.6563, 0.2974], ["Si", "1a", 0.5205, 0.994, 0.3427], ["N", "1a", 0.3559, 0.683, 0.2365], ["N", "1a", 0.3806, 0.23, 0.6487], ["N", "1a", 0.4995, 0.084, 0.0949], ["N", "1a", 0.8534, 0.9676, 0.419], ["N", "1a", 0.8781, 0.4379, 0.9872], ["N", "1a", 0.991, 0.5526, 0.5306]], "relaxed_in": "r²SCAN", "starting_structure": "a calculated one from the Materials Project"}, "values": {"electron_mass_mₑ": 1.8, "electron_masses_by_direction_mₑ": {"at 25° from the normal to the ab plane": 1.0, "at 9° from a": 1.9, "at 23° from b": 5.2}, "electron_density_of_states_mass_mₑ": 2.4, "effective_density_of_conduction_states_at_300_K_per_cm3": 9.4e+19, "conduction_bottom_at": "Γ", "distance_to_the_next_conduction_band_eV": 0.29, "hole_mass_mₑ": 1.3, "hole_masses_by_direction_mₑ": {"at 27° from c": 0.64, "at 27° from the normal to the ac plane": 1.9, "at 7° from the normal to the bc plane": 4.9}, "hole_density_of_states_mass_mₑ": 2.1, "effective_density_of_valence_states_at_300_K_per_cm3": 7.4e+19, "valence_top_at": "Γ", "distance_to_the_next_valence_band_eV": 0.66}, "ground_state": {"method": "r²SCAN", "program": "dft", "energy_above_hull_meV_per_atom": 12, "magnetic_order": "none"}, "run_times": {"this_property": ["r²SCAN single point with band energies, 5 runs (12 atoms, 64 k-points): from 11 s (bands at 197 k-points) to 18 s (bands at 320 k-points) on 16 vCPUs (AMD EPYC), summing to 73 s.", "BoltzTraP2, band interpolation and Boltzmann transport (12 atoms, 3 bands, 726 irreducible k-points): 11 s on 4 vCPUs (Intel Xeon).", "Together these used 20 vCPU-minutes."]}}